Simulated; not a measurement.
{"formula": "Ti5C4N", "space_group": "Immm", "property": "vacancy", "of": {"defect": "C vacancy", "site": ["C", "4j", 0.5, 0, 0.0992], "charge": 0}, "method": {"name": "r²SCAN supercell, relaxed in a fixed cell", "program": "dft", "known_error": "In 25 pure metals the vacancy's energy was 0.3 eV from the measured one on average and up to 1.1 eV off; no alloy or metallic compound was checked, and of magnetic compounds only two oxides, whose O vacancies were 0.3 and 0.9 eV too high."}, "notes": ["It is in a supercell of 80 atoms that repeats every 10.1 Å.", "In the compound the chemical potential of C is at most its element's, and wherever it is lower, the vacancy costs less by as much.", "An element's sites are numbered in the order in which the structure lists them."], "structure": {"cell": {"a": 3.045, "b": 4.307, "c": 15.236}, "sites": [["Ti", "2a", 0, 0, 0], ["Ti", "4i", 0, 0, 0.1999], ["Ti", "4i", 0, 0, 0.3991], ["C", "4j", 0.5, 0, 0.0992], ["C", "4j", 0.5, 0, 0.3014], ["N", "2d", 0.5, 0, 0.5]], "relaxed_in": "r²SCAN", "starting_structure": "a calculated one from the Alexandria database"}, "values": {"formation_energy_with_its_atom_put_in_its_element_eV": 0.72, "the_same_with_no_atom_moved_eV": 1.54, "element_as": "graphite (space group P6_3/mmc)", "change_of_net_moment_muB": 0.0}, "ground_state": {"method": "r²SCAN", "program": "dft", "energy_above_hull_meV_per_atom": 0, "magnetic_order": "none"}, "notes_on_the_results": {"notes": ["Of the sites that DFT relaxed, the cheapest is C1.", "Relaxing moves the nearest atoms: 6 Ti by 0.11 Å outwards.", "A learned potential (PET-OMat) gave DFT its first guesses, and found no other low minimum by pushing the atoms around this vacancy. Also relaxed: C2, 0.17 eV higher (its largest move is Ti's 0.14 Å). That comparison is only on the relaxation's coarser k-points."]}, "run_times": {"this_property": ["The learned potential PET-OMat, relaxations of a supercell with a vacancy (79 atoms, 2 defect positions): 41 s on 16 vCPUs (AMD EPYC).", "r²SCAN relaxation in a fixed cell, 3 runs (3×3×3 k-mesh, 4 steps): from 51 s (79 atoms) to 60 s (80 atoms) on 16 vCPUs (AMD EPYC), summing to 2.7 min.", "r²SCAN single point, 8 runs: from 27 s (10 atoms, 1,344 k-points) to 2.5 min (79 atoms, 168 k-points) on 16 vCPUs (AMD EPYC), summing to 8.8 min.", "r²SCAN single point (10 atoms, 216 k-points): 9 s on 4 vCPUs (AMD EPYC).", "Together these used 3.3 vCPU-hours.", "Its runs, timed or not, include those on the perfect crystal, but not any shared ones behind its element's energy."]}}